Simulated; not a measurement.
{"formula": "MgAuBi", "space_group": "F-43m", "property": "band gap", "method": {"name": "HSE06, without phonons or spin–orbit coupling, but for the values that name the coupling", "program": "dft", "known_error": "In our tests HSE06 closed several narrow gaps, of up to 0.3 eV, and an optical one of 0.75 eV. A zero can also be false where the real crystal has a lower symmetry."}, "values": {"band_gap_eV": 0.0, "band_gap_with_spin_orbit_eV": 0.0}, "structure": {"cell": {"a": 6.615}, "sites": [["Mg", "4a", 0, 0, 0], ["Au", "4c", 0.25, 0.25, 0.25], ["Bi", "4b", 0.5, 0.5, 0.5]], "relaxed_in": "r²SCAN+rVV10", "starting_structure": "a calculated one from the Alexandria database"}, "ground_state": {"method": "r²SCAN+rVV10", "program": "dft", "energy_above_hull_meV_per_atom": 62, "band_gap_eV": 0.0, "band_gap_with_spin_orbit_eV": 0.0, "magnetic_order": "none"}, "notes_on_the_results": {"notes": ["When HSE06 is made self-consistent with spin–orbit coupling, there is still no gap.", "The remaining notes are on the crystal's structure and ground state.", "Spin–orbit coupling takes the ground state's density of states at the Fermi level from 0.19 to 0.14 per eV per atom."]}, "run_times": {"this_property": ["HSE06 single point with band energies (3 atoms, 6×6×6 k-mesh, bands at 2 k-points): 5 s on 16 vCPUs (AMD EPYC).", "r²SCAN+SOC single point with band energies (3 atoms, 7×7×7 k-mesh, with a search for the band edges over many further k-points): 12 s on 4 vCPUs (Intel Xeon).", "HSE06+SOC single point (3 atoms, 6×6×6 k-mesh): 17 s on 16 vCPUs (AMD EPYC).", "r²SCAN single point, 2 runs (3 atoms): 7 s (5×5×5 k-mesh) and 10 s (14×14×14 k-mesh) on 4 vCPUs (Intel Xeon).", "r²SCAN single point with band energies (3 atoms, 9×9×9 k-mesh, bands at 108 k-points): 15 s on 4 vCPUs (Intel Xeon).", "Together these used 8.8 vCPU-minutes."]}}